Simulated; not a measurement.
{"formula": "Sr2MnRuO6", "space_group": "I4/m", "property": "relaxed structure and formation energy", "method": {"name": "r²SCAN+U (U = 1.7 eV on Mn)", "program": "dft", "known_error": "On oxides and halides with a U in our tests, it missed measured formation enthalpies by 0.03 eV per atom and volumes by 1% on average. Its competing phases and elements may have used any of our builds. Put on one zero, their energies agreed within 0.13 meV per atom in nine of ten, but about one magnetic run in fifty ended in another state."}, "notes": ["A learned potential took the relaxation's first steps, and DFT finished it. No distortion of lower symmetry was looked for, except any that an order of spins or orbitals brings, so the crystal may be unstable against one.", "The hull is built from a list of measured and predicted phases of these elements, in the same method. Most of those were relaxed by a learned potential and then loosely by DFT, which in a few left the potential's cell as it was.", "The energies of the metals with a U, and of O₂, F₂ and Cl₂, each have a shift that is fitted to measured formation enthalpies.", "The states at the Fermi level are averaged over about 0.1 eV.", "A label such as O1 counts that element's sites, in the structure's order.", "The formation energy is relative to fcc Sr (ferromagnetic in r²SCAN, unlike the real metal; the moments lower that metal by about 8 meV per Sr atom), Mn's fitted energy, hcp Ru and O₂'s fitted energy.", "Our list of phases has no other structure of this formula, so none was compared.", "The relaxed crystal is itself among the listed phases, one from the Materials Project.", "The calculation leaves out spin–orbit coupling, which is strong on Ru, and can change or remove the moments, and with them the order and any gap.", "r²SCAN+U can choose the wrong magnetic order, or give one to a crystal that really has none."], "caution": "Some of these results are doubtful; see the notes after them.", "structure": {"cell": {"a": 5.384, "c": 8.285}, "sites": [["Sr", "4d", 0, 0.5, 0.25], ["Mn", "2a", 0, 0, 0], ["Ru", "2b", 0, 0, 0.5], ["O", "4e", 0, 0, 0.2638], ["O", "8h", 0.2041, 0.2909, 0]], "relaxed_in": "r²SCAN+U (U = 1.7 eV on Mn)", "before_relaxation": {"source": "a calculated one from the Materials Project", "space_group": "I4/m", "cell": {"a": 5.488, "c": 8.393}, "sites": [["Sr", "4d", 0, 0.5, 0.25], ["Mn", "2a", 0, 0, 0], ["Ru", "2b", 0, 0, 0.5], ["O", "4e", 0, 0, 0.266], ["O", "8h", 0.2012, 0.2943, 0]]}}, "values": {"formation_energy_eV_per_atom": -2.365, "energy_above_hull_meV_per_atom": 0, "band_gap_eV": 0.0, "states_at_fermi_level_per_eV_per_atom": 0.07, "unenhanced_sommerfeld_coefficient_mJ_per_K2_per_mol_of_atoms": 0.16, "density_g_per_cm3": 5.91, "volume_Å3_per_atom": 12.01, "magnetic_order": "antiferromagnetic", "kind_of_order_is_decided_in_this_method": true, "net_moment_μB_per_formula_unit": 0.0, "dimensions_of_bonding": 3, "is_polar": false, "nearest_neighbours_Å": {"Mn–O": 1.91, "Ru–O": 1.95, "Sr–O": 2.6}, "neighbours": {"Sr": "12 O (4 at 2.60, 4 at 2.69 and 4 at 3.05 Å) [distorted SrO₁₂ cuboctahedron]", "Mn": "6 O (4 at 1.91 and 2 at 2.19 Å) [MnO₆ octahedron, uneven bonds]", "Ru": "6 O (4 at 1.95 and 2 at 1.96 Å) [RuO₆ octahedron]", "O1": "1 Ru at 1.96 Å, 1 Mn at 2.19 Å (Ru–O–Mn 180°) and 4 Sr at 2.69 Å", "O2": "1 Mn at 1.91 Å, 1 Ru at 1.95 Å (Mn–O–Ru 160°) and 4 Sr (2 at 2.60 and 2 at 3.05 Å)"}, "shortest_distances_of_other_pairs_Å": {"Sr–Mn": 3.4, "Sr–Ru": 3.4, "Sr–Sr": 3.81, "Mn–Ru": 3.81}, "lowest_mixture_of_other_formulas": [{"formula": "SrMnO3", "space_group": "C222_1", "share_of_atoms": 0.5, "formation_energy_eV_per_atom": -2.551, "structure_is_from": "the Materials Project"}, {"formula": "SrRuO3", "space_group": "Pnma", "share_of_atoms": 0.5, "formation_energy_eV_per_atom": -2.141, "structure_is_from": "the Materials Project"}], "energy_above_that_mixture_meV_per_atom": -20}, "notes_on_the_results": {"notes": ["Through its 12 O, Sr shares faces with 6 Sr, 4 Mn and 4 Ru, and corners with 12 Sr. Through its 6 O, Mn shares faces with 8 Sr, and corners with 6 Ru. Through its 6 O, Ru shares faces with 8 Sr, and corners with 6 Mn.", "The Mn ions lie on a symmetry axis and, by a rough count from the net moment, may have their d level partly filled, and no run started from a Jahn–Teller distortion that alternates from ion to ion. So r²SCAN+U could have missed a gap that needs such a distortion, or an order of the orbitals or charges.", "Occupations of the d shells' natural orbitals, out of 1 for each spin, with U = 1.7 eV on Mn: Mn, majority 0.99 × 3, 0.93, 0.46 and minority 0.24, 0.15, 0.11, 0.10 × 2.", "The electrons with a U may settle in several states, and this is the lowest that a search found in this cell.", "It has no gap, as the valence and conduction bands overlap, by at least 0.49 eV.", "The crystal comes out as a metal with its U, which suits insulators: a U favours moments, and an order of charges or orbitals that would open a gap can be missed."]}, "run_times": {"relaxation_and_ground_state": ["r²SCAN+U single point, 9 runs (spin-polarised): from 12 s (10 atoms, 75 k-points) to 20 s (20 atoms, 72 k-points, light settings) on 4 vCPUs (AMD EPYC), summing to 2.1 min.", "r²SCAN+U single point, 5 runs (spin-polarised): from 5 s (20 atoms, 72 k-points, light settings) to 13 s (20 atoms, 392 k-points) on 16 vCPUs (AMD EPYC), summing to 53 s.", "r²SCAN+U search for the lowest filling of the orbitals, 2 runs (spin-polarised, light settings): 9 s (10 atoms, 3×3×3 k-mesh) and 11 s (20 atoms, 18 k-points) on 4 vCPUs (AMD EPYC).", "r²SCAN+U relaxation, 3 runs (spin-polarised): from 9 s (10 atoms, 300 k-points, 2 steps) to 15 s (20 atoms, 150 k-points, 5 steps) on 16 vCPUs (AMD EPYC), summing to 34 s.", "r²SCAN+U single point with band energies, 2 runs (20 atoms, 392 k-points, spin-polarised): 17 s (bands at 11 k-points) and 32 s (bands at 134 k-points) on 16 vCPUs (AMD EPYC).", "Together these used 46 vCPU-minutes."]}}